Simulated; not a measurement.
{"formula": "FePt3", "space_group": "Cmmm", "property": "plasma frequency and Fermi velocity", "method": {"name": "r²SCAN", "program": "The DFT code and BoltzTraP2 26.3.1", "known_error": "In our tests on 28 metals, its plasma frequencies missed the measured ones by 13% in the median and were mostly too high, most of all in the magnets Fe and FeSn, at 1.7 and 2.6 times the measured."}, "notes": ["BoltzTraP2 interpolated the bands from 3630 irreducible k-points. The sums over the Fermi surface are at 300 K, without spin–orbit coupling. The plasma frequency is Drude's, unscreened. All electrons are taken to have one mean free path λ, which isn't calculated. Correlations that make electrons heavier are left out.", "These are the figures of the magnetic order that is given, and can change much with that order.", "The remaining notes are on the crystal's structure and ground state.", "r²SCAN puts the magnetic metals Cr, Fe and Co too low in energy beside many of their compounds, so one that has been made can seem unstable, most of all where that element is among its competing phases.", "r²SCAN can give a metal moments that are too large, or that the real one lacks, and can choose the wrong order."], "values": {"plasma_frequency_eV": 6.34, "rms_fermi_velocity_1e5_m_per_s": 5.75, "resistivity_times_mean_free_path_1e-16_ohm_m2": 8.09, "lowest_plasma_frequency_eV": 5.74, "highest_plasma_frequency_eV": 7.36, "resistivity_times_mean_free_path_along_best_axis_1e-16_ohm_m2": 5.68, "resistivity_times_mean_free_path_along_worst_axis_1e-16_ohm_m2": 11.3, "spin_polarisation_of_current_percent": 23}, "structure": {"cell": {"a": 5.472, "b": 7.787, "c": 2.765}, "sites": [["Fe", "2a", 0, 0, 0], ["Pt", "2b", 0.5, 0, 0], ["Pt", "4f", 0.25, 0.25, 0.5]], "relaxed_in": "r²SCAN", "starting_structure": "a calculated one from the Alexandria database"}, "ground_state": {"method": "r²SCAN", "program": "dft", "energy_above_hull_meV_per_atom": 79, "magnetic_order": "ferromagnetic"}, "notes_on_the_results": {"notes": ["The plasma frequency is 7.36 eV along c, 5.80 along a and 5.74 along b, with a root mean square of 6.34.", "The resistivity times λ is 5.68 × 10⁻¹⁶ Ω m² along c, 9.43 along a and 11.3 along b, with a harmonic mean of 8.09.", "The mean plasma frequency is 4.97 eV for the majority spin and 3.95 eV for the minority spin, which add in squares. In these sums the two spins have 0.20 and 0.48 states per eV and atom, with root-mean-square velocities of 8.23 and 4.27 × 10⁵ m/s. With one relaxation time, the current's spin polarisation is 23%, in favour of the majority spin.", "The remaining notes are on the crystal's structure and ground state.", "The crystal lies 79 meV per atom above another structure of this formula, a measured one (COD 9013737) in space group Pm-3m."]}, "run_times": {"this_property": ["r²SCAN single point with band energies, 12 runs (4 atoms, 3,456 k-points, spin-polarised): from 16 s (bands at 320 k-points) to 46 s (bands at 726 k-points) on 16 vCPUs, summing to 4.4 min.", "BoltzTraP2, band interpolation and Boltzmann transport, 3 runs (4 atoms, 14 bands): from 20 s (198 irreducible k-points) to 36 s (1,343 irreducible k-points) on 4 vCPUs (AMD EPYC), summing to 90 s.", "BoltzTraP2, band interpolation and Boltzmann transport (4 atoms, 14 bands, 3,630 irreducible k-points): 72 s on 32 vCPUs (AMD EPYC).", "Together these used 1.9 vCPU-hours."]}}